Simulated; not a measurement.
{"step": "SiH2N(CH3)2* → SiHN(CH3)2* + H*", "face": "C54-TiSi₂(111)", "about": "Part of a network of reactions for the thermal atomic layer deposition of TiSi2 on itself. The slab was cut from the crystal at rev-vdW-DF2's lattice (a = 4.805, b = 8.267, c = 8.541 Å), and is 6.9 Å thick, with its lowest 42% of atoms held and Si outermost. In rev-vdW-DF2 it had the lowest surface energy of 26 endings of 9 low-index faces that aren't polar, each in its smallest cell, at chemical potentials midway between those of the film's equilibria with its two neighbouring solids. In rev-vdW-DF2's tests of this slab with Cl, CO and an adatom, a finer k-mesh than the energies' moved an energy of adsorption by up to 0.01 eV (1.1%), a wider cell (where the site was the same) by 0.006 eV (0.5%), and more held layers by 0.04 eV (3.5%), where the percentages are of those energies' mean size. The film is taken to be this form of the crystal, though it may grow in another, or be amorphous.", "method": "Plane-wave PAW DFT in our DFT code. rev-vdW-DF2 made the structures and vibrations, from starts that learned potentials proposed, and r²SCAN+rVV10, optB88-vdW and RPBE are single points on those structures. optB88-vdW is close kin to rev-vdW-DF2, so their agreement shows little, and RPBE has no dispersion, so it binds large fragments too weakly. A star marks what is adsorbed. Each fragment is alone in its cell on a clean face, where a film that grows is crowded and rough. Energies are electronic, with no zero-point energy unless they say so. The slab is Ti24Si48, with its lowest 30 atoms held, in a cell of 1.36 nm² by 25 Å, with a dipole correction. Its k-mesh is 2×2 shifted for structures and 3×3 for energies, which are extrapolated from a Gaussian smearing of 0.2 eV. Each energy had a search for lower electronic states. rev-vdW-DF2's also tested for a magnet, and the other methods have spin only where it found one. Wavenumbers are with the slab held still, so by the reduced mass the stretch of a bond to one of its atoms is too low, by up to about half where that atom is much the lighter. Reactants and products are each at their lowest found, and apart, from runs that aren't among those timed here. Atoms count as bonded within 1.22 times the sum of their covalent radii plus 0.1 Å, and hollows of different stacking aren't told apart.", "search": "The learned potential PET-MAD began 18 scans and 40 guesses with the bonds half made, and refined the lowest, which it also tried at 24 other places. Another learned potential climbed from 32 copies of the lowest tops. DFT tried 3 of the lowest paths, and a lower one may exist. Moves between sites and conformers are taken to be faster than the step. One calculator jumped between all these structures, which is the likely cause of any warning on its trajectory's energy.", "known_errors": ["Against 15 barriers of small molecules on Ru, Rh, Ir and NiAl, derived from measurements (three are those of functionals that match molecular beams, one of them RPBE), the mean absolute error was 0.41 eV (46% of the mean size) in rev-vdW-DF2, 0.50 (55%) in r²SCAN+rVV10, 0.35 (39%) in optB88-vdW and 0.16 (18%) in RPBE. On average rev-vdW-DF2 put the 7 from the gas 0.56 eV (77%) too low, the 5 splittings on the surface 0.29 eV (31%) too low and the 3 recombinations 0.28 eV (22%) too high. In rev-vdW-DF2, 29 differences between them of over 0.2 eV (0.87 on average) were 58% off, and 86% had the right sign. So rev-vdW-DF2 missed our pass mark (0.2 eV and 25%, with differences under 50% off and 85% right in sign). RPBE met it. Trends between faces are barely tested. No measured case had a halogen, a precursor or a large ligand, or was on Mo or a silicide.", "A random 162 steps were searched again on PET-MAD alone, about three times as hard and from another seed. In rev-vdW-DF2 its top was over 0.1 eV lower (about 14% of a typical barrier) in 24, and that much higher in 11. Only 10 of the lower ones were converged saddles that lead to the products, and those were at most 0.5 eV lower.", "As a test of the program alone, VASP made r²SCAN+rVV10 single points on the same structures for 1099 steps of smaller fragments without spin. Its barriers differed from our DFT code's by a mean 0.004 eV (0.6% of their mean size), and by at most 0.03."], "outcome": "The top is a saddle that was converged on DFT's forces, with a negative curvature along its mode. DFT relaxations from its two sides gave the structures before and after it. Those could stop at 0.05 eV/Å, so either may be a shelf and no true minimum.", "top_above_the_reactants_eV": {"optB88-vdW": 0.79, "RPBE": 0.77}, "reaction_energy_eV": {"rev-vdW-DF2": 0.18, "r²SCAN+rVV10": 0.13, "optB88-vdW": 0.21, "RPBE": -0.01, "range": "0.22 eV, 166% of their mean size (0.08 eV without RPBE)", "signs": "too near zero to tell"}, "rates": {"about": "By transition-state theory, at kT/h over the highest in free energy of the top and the two sides, with no tunnelling, diffusion or count of equivalent paths. Where two fragments meet, a constant is per site, and is to be multiplied by both coverages. The adsorbate's atoms vibrate harmonically on a rigid slab, with imaginary modes and those under 50 cm⁻¹ raised to that, which understates the entropy of what is loosely bound.", "°C": [200, 300, 400], "forward": {"rev-vdW-DF2_zero_point_change_to_the_top_eV": -0.1, "rev-vdW-DF2_prefactor_over_the_top_at_300_°C_per_s": "6.7e+12", "log10_rate_constant_per_s": {"rev-vdW-DF2": [6.4, 7.6, 8.4], "r²SCAN+rVV10": [6.3, 7.5, 8.3], "optB88-vdW": [5.4, 6.8, 7.7], "RPBE": [5.6, 6.9, 7.8], "range": [1.0, 0.8, 0.7], "range_without_RPBE": [1.0, 0.8, 0.7]}}, "backward": {"rev-vdW-DF2_zero_point_change_to_the_top_eV": -0.05, "rev-vdW-DF2_prefactor_over_the_top_at_300_°C_per_s": "7.9e+11", "log10_rate_constant_per_s": {"rev-vdW-DF2": [6.8, 7.7, 8.4], "r²SCAN+rVV10": [6.2, 7.3, 8.0], "optB88-vdW": [6.2, 7.2, 8.0], "RPBE": [4.1, 5.5, 6.5], "range": [2.7, 2.2, 1.9], "range_without_RPBE": [0.6, 0.5, 0.4]}}}, "in_rev-vdW-DF2": {"apart": {"SiH2N(CH3)2*": "N to 1 Si; Si to 2 Si and 1 Ti", "SiHN(CH3)2*": "Si to 2 Si and 1 Ti", "H*": "H to 1 Si and 1 Ti"}, "along_the_path": {"before": {"eV_against_the_top_on_the_structures_mesh": -0.14, "parting_Si10–H11_Å": 1.6, "bonded": "N to 1 Si; Si to 2 Si and 1 Ti; H to 1 Ti"}, "top": {"eV_against_the_top_on_the_structures_mesh": 0.0, "parting_Si10–H11_Å": 2.02, "bonded": "N to 1 Si; Si to 2 Si and 1 Ti; H to 1 Ti"}, "after": {"eV_against_the_top_on_the_structures_mesh": -0.08, "parting_Si10–H11_Å": 2.56, "bonded": "N to 1 Si; Si to 2 Si and 1 Ti; H to 1 Si and 1 Ti"}}, "at_the_top": {"bonds_to_the_slab_Å": {"N5–Si(s)": [2.02], "Si10–Si(s)": [2.38, 2.65], "Si10–Ti(s)": [2.47], "H11–Ti(s)": [1.84]}, "own_bonds_Å": {"C1–N5": 1.48, "N5–C6": 1.48, "N5–Si10": 1.88, "Si10–H12": 1.5}, "bader_charge_e": -0.6, "bader_charges_e": {"C1": 0.29, "N5": -1.49, "C6": 0.29, "Si10": 1.17}, "work_function_eV": {"clean": 4.68, "with_it": 3.91}, "d_band_centre_of_the_bonded_atoms_when_clean_eV": 1.13, "largest_move_of_a_slab_atom_Å": 0.17, "wavenumbers_cm-1": "640i 82 98 137 181 194 202 215 302 311 353 396 459 534 657 743 885 1011 1070 1104 1142 1207 1383 1409 1423 1426 1431 1443 1448 2075 2923 2926 2989 2990 3021 3025", "structure_Å": "C1 0.00 0.00 2.58; H2 0.87 0.67 2.70; H3 0.30 -0.85 1.96; H4 -0.31 -0.36 3.57; N5 -1.11 0.74 1.94; C6 -1.46 1.94 2.73; H7 -1.78 1.64 3.74; H8 -2.28 2.48 2.24; H9 -0.58 2.60 2.81; Si10 -2.56 -0.25 1.28; H11 -1.20 -1.59 0.59; H12 -3.37 -0.60 2.50; Si(s) -0.71 1.16 0.01; Ti(s) -1.99 -1.07 -0.98; Si(s) -3.21 1.21 -0.48"}}, "run_times": ["a search for a fragment's poses with the learned potential PET-MAD (84 atoms): 416 s on 16 vCPUs (AMD EPYC).", "a search for a step's saddles with the learned potential PET-MAD (84 atoms): 1,071 s on 16 vCPUs (AMD EPYC).", "rev-vdW-DF2 search for a saddle and its ends in our DFT code, with the learned potential PET-MAD choosing the steps (84 atoms): 545 s on 16 vCPUs (AMD EPYC).", "rev-vdW-DF2 relaxation of a slab in our DFT code (72 atoms): 25 s on 16 vCPUs (AMD EPYC).", "rev-vdW-DF2 single point on a slab in our DFT code, with a search for lower electronic states, 3 runs (72 to 84 atoms): 14 to 421 s each on 16 vCPUs (AMD EPYC).", "r²SCAN+rVV10 single point on a slab in our DFT code, with a search for lower electronic states, 2 runs (72 to 84 atoms): 85 to 191 s each on 16 vCPUs (AMD EPYC).", "optB88-vdW single point on a slab in our DFT code, with a search for lower electronic states, 2 runs (72 to 84 atoms): 27 to 66 s each on 16 vCPUs (AMD EPYC).", "RPBE single point on a slab in our DFT code, with a search for lower electronic states, 2 runs (72 to 84 atoms): 19 to 44 s each on 16 vCPUs (AMD EPYC).", "searches for saddles and their ends with a learned potential, and not DFT (84 atoms): 24 s on one shared H100.", "rev-vdW-DF2 force constants of an adsorbate by finite differences in our DFT code, 2 runs (84 atoms): 513 to 585 s each on 16 vCPUs (AMD EPYC)."]}